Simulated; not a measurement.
{"step": "RuO4* → RuO3* + O*", "covered_by": "CO*, 6 in the cell, or 5.9 a nm²", "face": "Ru(0001)", "about": "Part of a network of reactions for the thermal atomic layer deposition of Ru on itself. The slab was cut from the crystal at rev-vdW-DF2's lattice (a = 2.711, c = 4.276 Å), and is 6.4 Å thick, with its lowest 50% of atoms held. In rev-vdW-DF2's tests of this slab with Cl, CO and an adatom, a finer k-mesh than the energies' moved an energy of adsorption by up to 0.01 eV (0.5%), a wider cell (where the site was the same) by 0.01 eV (0.6%), and more held layers by 0.07 eV (3.3%), where the percentages are of those energies' mean size.", "method": "Plane-wave PAW DFT in our DFT code. rev-vdW-DF2 made the structures and vibrations, from starts that learned potentials proposed, and r²SCAN+rVV10, optB88-vdW and RPBE are single points on those structures. optB88-vdW is close kin to rev-vdW-DF2, so their agreement shows little. RPBE has no dispersion, so it binds large fragments too weakly, to the slab and to each other. A star marks what is adsorbed. Energies are electronic, with no zero-point energy unless they say so. PET-MAD ran with D3 dispersion. The slab is Ru64, with its lowest 32 atoms held, in a cell of 1.02 nm² by 22.5 Å, with a dipole correction. Its k-mesh is 2×2 shifted for structures and 3×3 shifted for energies, which are extrapolated from a Gaussian smearing of 0.2 eV. Each energy had a search for lower electronic states. rev-vdW-DF2's also tested for a magnet, and the other methods have spin only where it found one. In a bond or a structure the slab's atoms are marked (s) and the layer's (l), and z is from the slab's highest atom under the layer alone. Atoms count as bonded within 1.22 times the sum of their covalent radii plus 0.1 Å, and hollows of different stacking aren't told apart. Wavenumbers are with the slab held still, so by the reduced mass the stretch of a bond to one of its atoms is too low, by up to about half where that atom is much the lighter. The layer is held still too, so the stretch of a heavy atom's bond to one of its light atoms can be several times too low. The layer's copies are spectators, and whatever the equation names is added to them. Every structure has that same count, which stay whole on the slab but are arranged anew, and its energy is taken against the layer alone, as its own search arranged it, which needn't be the lowest way. What is added can squeeze the spectators into the rest of a small cell, which can cost more than on a wide face at this coverage. Only a metal atom that is added, bare or in a complex, may bond to spectators, and not if one of its ligands is their like. Any other bond to one counts as another species, and so as another step. Whether such a layer would form, or last at a process's temperature, isn't tested here. Each reactant and product is at its lowest found, in a cell of its own with the whole layer. But RuO4* was sought by landing the free molecule, so a lower form may lie behind a barrier. A path may pass through such a form, and the values still count from the given one.", "the_layer_alone_in_rev-vdW-DF2": {"copies_by_their_bonds": {"C to 1 Ru": 6}}, "search": "The learned potential PET-MAD began 18 scans and 40 guesses with the bonds half made, tried tops in 64 further arrangements of the spectators, and refined the lowest. DFT tried 3 of its lowest paths, and a lower one may exist. Moves between sites, of the spectators too, are taken to be faster than the step.", "known_errors": ["Against 15 barriers of small molecules on Ru, Rh, Ir and NiAl, derived from measurements (three are those of functionals that match molecular beams, one of them RPBE), the mean absolute error was 0.41 eV (46% of the mean size) in rev-vdW-DF2, 0.50 (55%) in r²SCAN+rVV10, 0.35 (39%) in optB88-vdW and 0.16 (18%) in RPBE. On average rev-vdW-DF2 put the 7 from the gas 0.56 eV (77%) too low, the 5 splittings on the surface 0.29 eV (31%) too low and the 3 recombinations 0.28 eV (22%) too high. In rev-vdW-DF2, 29 differences between them of over 0.2 eV (0.87 on average) were 58% off, and 86% had the right sign. So rev-vdW-DF2 missed our pass mark (0.2 eV and 25%, with differences under 50% off and 85% right in sign). RPBE met it. Trends between faces are barely tested. No measured case had a halogen, a precursor or a large ligand, or was on Mo or a silicide.", "In all 26 whole reactions that were checked against tabulated enthalpies (of metal halides, carbonyls and RuO₄), all four methods put the way from the gaseous precursor to the film too far uphill, by a mean 1.6 to 1.9 eV a molecule (47% to 57% of the mean size). Their spread doesn't show this error, and how it's shared among the steps is unknown.", "That check is of clean faces. Among spectators only two values were checked, water's binding among O on Ru and CO's barrier to burning among O on Rh (with 0.44 of a layer, against the measured 0.5), and the mean absolute error was 0.18 eV (20% of the mean size) in rev-vdW-DF2, 0.33 (37%) in r²SCAN+rVV10, 0.18 (21%) in optB88-vdW and 0.27 (30%) in RPBE. These are too few for a pass.", "A lower arrangement may exist. A fragment that is no step's reactant has seldom had such a start.", "Of 161 random states and tops on covered faces, a search twice as long from another seed found one lower by over 0.1 eV for 29 (18%), by 1.12 eV at most, and only a higher one for 25. It found one for 1 of the 2 that had none.", "In 14 random cases with no spin in the narrower cells, VASP's r²SCAN+rVV10 gave the saddles' heights over their two ends within 0.008 eV of this program's on average (1.0% of their mean size), and 0.04 eV at worst."], "outcome": "The top is a saddle that was converged on DFT's forces, with a negative curvature along its mode. DFT relaxations from its two sides gave the structures before and after it. Those could stop at 0.05 eV/Å, so either may be a shelf and no true minimum.", "top_above_the_reactants_eV": {"covered": {"rev-vdW-DF2": 0.04, "r²SCAN+rVV10": 0.04, "optB88-vdW": 0.03, "RPBE": 0.02, "range": "0.02 eV, of values near zero (0.01 eV without RPBE)"}, "clean": {"rev-vdW-DF2": 0.13, "r²SCAN+rVV10": 0.08, "optB88-vdW": 0.14, "RPBE": 0.22}}, "top_above_the_free_molecule_eV": {"covered": {"rev-vdW-DF2": -4.02, "r²SCAN+rVV10": -4.75, "optB88-vdW": -3.93, "RPBE": -1.33, "range": "3.42 eV, 98% of their mean size (0.82 eV without RPBE)", "signs": "agree"}, "clean": {"rev-vdW-DF2": -4.57, "r²SCAN+rVV10": -5.36, "optB88-vdW": -4.55, "RPBE": -2.63}}, "rise_of_the_top_from_the_clean_face_eV": {"rev-vdW-DF2": 0.55, "r²SCAN+rVV10": 0.61, "optB88-vdW": 0.62, "RPBE": 1.3, "range": "0.75 eV, 97% of their mean size (0.07 eV without RPBE)", "signs": "agree"}, "entrance": "PET-MAD pressed the molecule through the layer onto the slab and lifted it off in several ways, and DFT relaxed only the highest point of the lowest one or two, with the height of its centre held and springs that keep its bonds from stretching far, which can raise it. A point whose layer then moved by over 0.8 Å is passed over, so the easiest way in may be lower. It lay 4.4 Å from the slab, and at -0.18 eV against the free molecule in rev-vdW-DF2. So no clear barrier over the gas was seen, but the potential may hide one further in.", "rates": {"about": "By transition-state theory, at kT/h over the highest in free energy of the top and the two sides, with no tunnelling, diffusion or count of equivalent paths. Where two fragments meet, a constant is per site, and is to be multiplied by both coverages. The adsorbate's atoms vibrate harmonically on a rigid slab, with imaginary modes and those under 50 cm⁻¹ raised to that, which understates the entropy of what is loosely bound. They leave out the layer's own vibrations and the entropy of its arrangements. The products apart have no energy here, so no rise to them is counted.", "°C": [200, 300, 400], "forward": {"rev-vdW-DF2_zero_point_change_to_the_top_eV": -0.02, "rev-vdW-DF2_prefactor_over_the_top_at_300_°C_per_s": "5.9e+12", "log10_rate_constant_per_s": {"rev-vdW-DF2": [12.5, 12.6, 12.6], "r²SCAN+rVV10": [12.5, 12.6, 12.7], "optB88-vdW": [12.6, 12.7, 12.7], "RPBE": [12.8, 12.8, 12.8], "range": [0.3, 0.2, 0.2], "range_without_RPBE": [0.1, 0.1, 0.1]}}, "from_the_gas": {"about": "Of an ideal gas that is trapped at every collision, and then either leaves or takes this step, on 15 sites a nm². It assumes a free way to where the path begins, which may be a ready hole in the layer, so the real chance may be orders of magnitude lower.", "collisions_per_site_and_s_at_10_Pa": [6300.0, 5700.0, 5300.0], "log10_chance_per_collision_if_the_way_in_is_free": {"rev-vdW-DF2": [0.0, 0.0, 0.0], "r²SCAN+rVV10": [0.0, 0.0, 0.0], "optB88-vdW": [0.0, 0.0, 0.0], "RPBE": [0.0, 0.0, 0.0], "range": [0.0, 0.0, 0.0], "range_without_RPBE": [0.0, 0.0, 0.0]}}}, "in_rev-vdW-DF2": {"apart": {"RuO4*": "Ru to 3 Ru; O to 2 Ru (×3); O to 1 Ru", "O*": "O to 3 Ru"}, "along_the_path": {"before": {"eV_against_the_top_on_the_structures_mesh": -0.03, "parting_Ru1–O4_Å": 2.07, "bonded": "Ru to 3 Ru; O to 2 Ru (×3); O to 1 Ru"}, "top": {"eV_against_the_top_on_the_structures_mesh": 0.0, "parting_Ru1–O4_Å": 2.28, "bonded": "Ru to 3 Ru; O to 2 Ru (×3); O to 1 Ru"}, "after": {"eV_against_the_top_on_the_structures_mesh": -0.36, "parting_Ru1–O4_Å": 3.38, "bonded": "Ru to 3 Ru; O to 3 Ru (×3); O to 1 Ru"}}, "at_the_top": {"bonds_to_the_slab_Å": {"Ru1–Ru(s)": [2.48, 2.5, 2.5], "O2–Ru(s)": [2.02, 2.11], "O3–Ru(s)": [2.04, 2.04], "O4–Ru(s)": [1.98, 2.1], "O5–Ru(s)": [1.95]}, "own_bonds_Å": {"Ru1–O2": 2.03, "Ru1–O3": 2.12, "Ru1–O4": 2.28, "Ru1–O5": 1.87}, "bader_charge_e": -2.22, "bader_charges_e": {"Ru1": 1.06, "O2": -0.81, "O3": -0.85, "O4": -0.86, "O5": -0.76}, "work_function_eV": {"the_layer_alone": 6.17, "with_it": 6.25}, "wavenumbers_cm-1": "104i 142 153 221 236 255 309 328 352 395 417 480 504 512 641", "to_the_nearest_spectators_Å": ["O5–C(l) 2.74", "O3–C(l) 2.97", "O4–C(l) 2.97"], "structure_Å": "Ru1 0.00 0.00 1.79; O2 -2.00 0.29 1.57; O3 -0.68 -1.99 1.57; O4 2.24 0.04 1.38; O5 0.24 1.85 1.87; Ru(s) 1.34 -0.85 -0.15; Ru(s) -0.02 1.69 -0.06; Ru(s) -1.50 -0.93 0.04; Ru(s) -2.70 1.43 -0.05; Ru(s) -0.06 -3.13 -0.01; Ru(s) 2.66 1.49 -0.07; C(l) -1.76 3.71 1.81; C(l) -0.06 -4.90 1.41; C(l) 2.50 -2.88 1.84"}}, "notes": ["On the clean face, the saddle's mode hardly changes the reacting Ru–O distance, so it's mainly another motion, such as a turn, a slide or an approach to the slab."], "doubts": ["Some of these results are doubtful; see the notes after them."], "notes_on_the_results": {"doubts": ["In rev-vdW-DF2 5 of 7 starts of RuO4* didn't stay as they were. The lowest of those became RuO2* + 2 O*, 0.55 eV below the given state, which may be short-lived.", "On PET-MAD 14 of 56 starts of RuO4* broke up, so it may split where it reaches the slab, as most of those starts put it in a ready hole in the layer. Its state is only the lowest that stayed whole.", "In rev-vdW-DF2 3 of 5 starts of RuO4* on the clean face didn't stay as they were. The lowest of those became RuO2* + 2 O*, 0.89 eV below the given state, which may be short-lived.", "On PET-MAD 25 of 64 starts of RuO4* on the clean face broke up, so it may split as it lands. Its state is only the lowest that stayed whole.", "In RuO4* on the clean face one Ru–O bond is 2.38 Å, against another's 1.83, so that ligand has nearly left.", "In RuO4* on the clean face one Ru–O bond is 2.37 Å, against another's 1.83, so that ligand has nearly left."]}, "run_times": ["a search for a fragment's layers with the learned potential PET-MAD (104 atoms): 2,716 s on 16 vCPUs (AMD EPYC).", "anneals by molecular dynamics, and relaxations with a learned potential, and not DFT (76 atoms): 101 s on one shared H100.", "relaxations with a learned potential, and not DFT (76 atoms): 2 s on one shared H100.", "rev-vdW-DF2 relaxation of a slab in our DFT code, 5 runs (76 atoms): 64 to 653 s each on 16 vCPUs (AMD EPYC, Intel Xeon).", "rev-vdW-DF2 single point on a slab in our DFT code, with a search for lower electronic states, 3 runs (76 to 81 atoms): 46 to 392 s each on 16 vCPUs (AMD EPYC, Intel Xeon).", "a search for a fragment's poses with the learned potential PET-MAD (69 atoms): 310 s on 16 vCPUs (AMD EPYC).", "a search for a step's saddles with the learned potential PET-MAD, 2 runs (69 to 81 atoms): 649 to 909 s each on 16 vCPUs (AMD EPYC).", "a search for a fragment's poses among spectators with the learned potential PET-MAD (81 atoms): 862 s on 16 vCPUs (AMD EPYC).", "rev-vdW-DF2 search for a saddle and its ends in our DFT code, with the learned potential PET-MAD choosing the steps (81 atoms): 1,513 s on 16 vCPUs (AMD EPYC).", "r²SCAN+rVV10 single point on a slab in our DFT code, with a search for lower electronic states, 2 runs (76 to 81 atoms): 111 to 353 s each on 16 vCPUs (AMD EPYC, Intel Xeon).", "optB88-vdW single point on a slab in our DFT code, with a search for lower electronic states, 2 runs (76 to 81 atoms): 48 to 63 s each on 16 vCPUs (AMD EPYC).", "RPBE single point on a slab in our DFT code, with a search for lower electronic states, 2 runs (76 to 81 atoms): 41 to 70 s each on 16 vCPUs (AMD EPYC, Intel Xeon).", "rev-vdW-DF2 force constants of an adsorbate by finite differences in our DFT code (81 atoms): 330 s on 16 vCPUs (AMD EPYC)."]}